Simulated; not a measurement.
{"fragment": "NiCp(NO)", "formula": "NiC5H5NO", "abbreviations": {"Cp": "cyclopentadienyl, C5H5"}, "face": "Ni₂Al₃(10-11)", "about": "Part of a network of reactions for the thermal atomic layer deposition of Ni2Al3 on itself. The slab was cut from the crystal at rev-vdW-DF2's lattice (a = 4.023, c = 4.895 Å), and is 8.5 Å thick, with its lowest 56% of atoms held and Al outermost. In rev-vdW-DF2 it had the lowest surface energy of 27 endings of 9 low-index faces that aren't polar, each in its smallest cell, at chemical potentials midway between those of the film's equilibria with its two neighbouring solids. In rev-vdW-DF2's tests of this slab with Cl, CO and an adatom, a finer k-mesh than the energies' moved an energy of adsorption by up to 0.01 eV (0.9%), a wider cell (where the site was the same) by 0.01 eV (0.9%), and more held layers by 0.04 eV (2.9%), where the percentages are of those energies' mean size.", "method": "Plane-wave PAW DFT. rev-vdW-DF2 made the structures and vibrations, from starts that learned potentials proposed, and r²SCAN+rVV10, optB88-vdW and RPBE are single points on those structures. optB88-vdW is close kin to rev-vdW-DF2, so their agreement shows little, and RPBE has no dispersion, so it binds large fragments too weakly. A star marks what is adsorbed. Each fragment is alone in its cell on a clean face, where a film that grows is crowded and rough. Energies are electronic, with no zero-point energy unless they say so. The slab is Al60Ni30, with its lowest 50 atoms held, in a cell of 1.21 nm² by 25 Å, with a dipole correction. Its k-mesh is 2×2 shifted for structures and 3×3 for energies, which are extrapolated from a Gaussian smearing of 0.2 eV. Each energy had a search for lower electronic states. rev-vdW-DF2's also tested for a magnet, and the other methods have spin only where it found one. Free molecules and solids were relaxed in rev-vdW-DF2 too, in cells and meshes of their own, and each method has one cutoff for them and the slab. Atoms count as bonded within 1.22 times the sum of their covalent radii plus 0.1 Å, and hollows of different stacking aren't told apart. Wavenumbers are with the slab held still, so by the reduced mass the stretch of a bond to one of its atoms is too low, by up to about half where that atom is much the lighter.", "search": "The learned potential PET-MAD relaxed 112 starts, which were made by bringing the free molecule down onto the face, and as that could put its centre on the slab, 72 more that were docked. It then tried 96 changes to the lowest. Another learned potential relaxed 144 more starts. DFT relaxed 5 of the proposed structures.", "known_errors": ["Against 9 binding energies of H, O and small molecules on Ru, Rh and Ir, derived from measurements, the mean absolute error was 0.33 eV (29% of the mean size) in rev-vdW-DF2, 0.49 (43%) in r²SCAN+rVV10, 0.33 (29%) in optB88-vdW and 0.29 (25%) in RPBE. In rev-vdW-DF2, all of them were too strong. RPBE's error is mostly that of NH₃ and two alkanes, which it binds too weakly or not at all. In rev-vdW-DF2, 7 differences between them of over 0.2 eV (0.61 on average) were 25% off, and 100% had the right sign. So rev-vdW-DF2 missed our pass mark (0.2 eV and 25%, with differences under 50% off and 85% right in sign). Trends between faces are barely tested. No measured case had a halogen, a precursor or a large ligand, or was on Mo or a compound.", "In all 26 whole reactions that were checked against tabulated enthalpies (of metal halides, carbonyls and RuO₄), all four methods put the way from the gaseous precursor to the film too far uphill, by a mean 1.6 to 1.9 eV a molecule (47% to 57% of the mean size). Their spread doesn't show this error, and how it's shared among the steps is unknown.", "A random 75 early fragments were searched again, about three times as hard and from another seed. In rev-vdW-DF2 that found a state over 0.1 eV lower (3% of a mean formation energy) in 6 of them, by at most 0.8 eV. The larger ones among them had had about 50 to 65 starts on PET-MAD, where later ones have 112."], "first_starts_that_became_something_else_on_PET-MAD": {"NiCpN* + O*": 15, "Ni(Cp)* + NO*": 6, "Ni(Cp)* + N* + O*": 4}, "adsorption_energy_eV": {"reaction": "NiCp(NO)(g) → NiCp(NO)*", "rev-vdW-DF2": -3.24, "r²SCAN+rVV10": -3.61, "optB88-vdW": -3.47, "RPBE": -1.9, "range": "1.71 eV, 56% of their mean size (0.37 eV without RPBE)", "signs": "agree"}, "formation_energy_eV": {"reaction": "Ni(solid) + 5 CH4(g) + NH3(g) + H2O(g) → NiCp(NO)* + 10 H2(g)", "rev-vdW-DF2": 5.95, "r²SCAN+rVV10": 6.78, "optB88-vdW": 5.65, "RPBE": 7.69, "range": "2.04 eV, 31% of their mean size (1.13 eV without RPBE)", "signs": "agree"}, "desorption": {"about": "Whole, by detailed balance with an ideal gas, assuming that every collision sticks with no barrier, on 15 sites a nm². It may react sooner. The adsorbate's atoms vibrate harmonically on a rigid slab, with imaginary modes and those under 50 cm⁻¹ raised to that, which understates the entropy of what is loosely bound.", "°C": [200, 300, 400], "rev-vdW-DF2_zero_point_change_on_adsorbing_eV": -0.04, "free_energy_of_adsorption_at_10_Pa_eV": {"rev-vdW-DF2": [-1.95, -1.68, -1.41], "r²SCAN+rVV10": [-2.32, -2.05, -1.78], "optB88-vdW": [-2.18, -1.91, -1.64], "RPBE": [-0.61, -0.34, -0.07]}, "log10_rate_constant_per_s": {"rev-vdW-DF2": [-16.9, -11.0, -6.8], "r²SCAN+rVV10": [-20.9, -14.2, -9.6], "optB88-vdW": [-19.4, -13.0, -8.6], "RPBE": [-2.7, 0.8, 3.2], "range": [18.2, 15.0, 12.8], "range_without_RPBE": [4.0, 3.2, 2.8]}}, "in_rev-vdW-DF2": {"bonded": "Ni to 2 Al; N to 2 Al; O to 1 Al", "bonds_to_the_slab_Å": {"Ni1–Al(s)": [2.33, 2.4], "N12–Al(s)": [1.87, 1.97], "O13–Al(s)": [1.79]}, "own_bonds_Å": {"Ni1–C2": 2.1, "Ni1–C4": 2.08, "C2–C4": 1.44, "Ni1–C6": 2.15, "C4–C6": 1.43, "Ni1–C8": 2.21, "C6–C8": 1.42, "Ni1–C10": 2.2, "C2–C10": 1.43, "C8–C10": 1.42, "Ni1–N12": 1.85, "N12–O13": 1.5}, "bader_charge_e": -2.7, "bader_charges_e": {"Ni1": -0.31, "C2": -0.13, "C4": -0.13, "C6": -0.1, "C8": -0.07, "C10": -0.09, "N12": -1.18, "O13": -0.91}, "work_function_eV": {"clean": 3.87, "with_it": 4.09}, "largest_move_of_a_slab_atom_Å": 0.37, "wavenumbers_cm-1": "38 50 66 104 145 155 218 255 278 307 319 362 500 565 578 709 752 765 773 803 816 818 861 871 987 992 1034 1046 1108 1240 1326 1327 1405 1409 3104 3117 3138 3144 3158", "poses_and_their_eV_above_it_on_the_structures_mesh": [["Ni to 2 Al; N to 2 Al; O to 1 Al", 0.0], ["Ni to 3 Al; N to 2 Al; O to 1 Al", 0.21]], "structure_Å": "Ni1 0.00 0.00 1.96; C2 1.11 1.26 3.24; H3 1.58 2.20 2.97; C4 1.72 -0.04 3.13; H5 2.72 -0.25 2.75; C6 0.81 -1.00 3.69; H7 0.97 -2.07 3.76; C8 -0.35 -0.29 4.12; H9 -1.25 -0.75 4.51; C10 -0.16 1.09 3.86; H11 -0.88 1.88 4.07; N12 -1.65 -0.40 1.22; O13 -2.28 -1.62 1.83; Al(s) 0.85 -1.25 0.10; Al(s) 0.25 1.45 0.15; Al(s) -2.60 0.69 0.03; Al(s) -1.90 -2.02 0.13"}, "doubts": ["Some of these results are doubtful; see the notes after them."], "notes_on_the_results": {"doubts": ["In DFT 1 of its 5 starts didn't stay whole, and the lowest of those became NiCpN* + O*, so this minimum may be a high and short-lived one, whose energy is no guide to how strongly the face binds it."]}, "run_times": ["a search for a fragment's poses with the learned potential PET-MAD (103 atoms): 2,769 s on 16 vCPUs (Intel Xeon).", "relaxations with a learned potential, and not DFT (103 atoms): 42 s on one shared H100.", "rev-vdW-DF2 relaxation of a slab, 6 runs (90 to 103 atoms): 31 to 652 s each on 16 vCPUs (AMD EPYC, Intel Xeon).", "rev-vdW-DF2 single point on a slab, with a search for lower electronic states, 3 runs (90 to 103 atoms): 43 to 650 s each on 16 vCPUs (Intel Xeon).", "r²SCAN+rVV10 single point on a slab, with a search for lower electronic states, 2 runs (90 to 103 atoms): 126 to 135 s each on 16 vCPUs (AMD EPYC).", "optB88-vdW single point on a slab, with a search for lower electronic states, 2 runs (90 to 103 atoms): 32 to 71 s each on 16 vCPUs (AMD EPYC).", "RPBE single point on a slab, with a search for lower electronic states, 2 runs (90 to 103 atoms): 31 to 42 s each on 16 vCPUs (AMD EPYC).", "rev-vdW-DF2 force constants of an adsorbate by finite differences in the DFT code, 3 runs (103 atoms): 444 to 1,160 s each on 16 vCPUs (Intel Xeon)."]}